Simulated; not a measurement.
{"formula": "Mn2As3", "space_group": "R-3c", "property": "Bader charges", "method": {"name": "r²SCAN, with Bader's analysis of the density", "program": "our DFT code", "known_error": "In our tests on over 100 crystals, our DFT code's and VASP's mean charges of an element differed by 0.01 e in the median, and by about 0.3 e at most, in perchlorates, where our DFT code's match a calculation with all the electrons."}, "notes": ["A Bader charge is not an oxidation state: in a salt it's usually smaller, and in an alloy it also counts how the atoms share the space.", "Our own script averages the atoms' charges, and gives any maximum of the density on a bond between two like atoms of a non-metal or metalloid to those atoms.", "Electrons between the atoms, as in an electride, count as an atom's unless the density has a maximum there.", "The remaining notes are on the crystal's structure and ground state.", "r²SCAN can give a metal moments that are too large, or that the real one lacks, and can choose the wrong order."], "caution": "The crystal's structure or ground state is in some doubt; see the notes after the results.", "values": {"mean_charges_e": {"Mn": 0.76, "As": -0.51}, "mean_basin_volumes_Å3": {"Mn": 10.9, "As": 22.1}}, "structure": {"cell": {"a": 6.253, "c": 15.628}, "sites": [["Mn", "12c", 0, 0, 0.1637], ["As", "18e", 0.3382, 0, 0.25]], "relaxed_in": "r²SCAN", "starting_structure": "a calculated one from the Alexandria database"}, "ground_state": {"method": "r²SCAN", "program": "our DFT code", "energy_above_hull_meV_per_atom": 145, "magnetic_order": "antiferromagnetic"}, "notes_on_the_results": {"notes": ["The remaining notes are on the crystal's structure and ground state.", "Another structure of this formula, one built by analogy with a form of Tc₂As₃, in space group C2/m, lies 79 meV per atom below the crystal.", "Against the structure on which the magnetic orders were first compared, the lowest one's relaxation strains the crystal by up to 2.4% and shifts atoms by up to 0.05 Å."]}, "run_times": {"this_property": ["Our DFT code, r²SCAN single point with Bader charges (10 atoms, 8×8×8 k-mesh, spin-polarised): 42 s on 16 vCPUs (Intel Xeon)."]}}